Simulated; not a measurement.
{"formula": "MnNi14Ge", "space_group": "P4/mmm", "property": "Bader charges", "method": {"name": "r²SCAN, with Bader's analysis of the density", "program": "our DFT code", "known_error": "In our tests on over 100 crystals, our DFT code's and VASP's mean charges of an element differed by 0.01 e in the median, and by about 0.3 e at most, in perchlorates, where our DFT code's match a calculation with all the electrons."}, "notes": ["Sites are numbered by element in the order of the structure's list, and are given only where an element's atoms differ by 0.05 e or more.", "A Bader charge is not an oxidation state: in a salt it's usually smaller, and in an alloy it also counts how the atoms share the space.", "Our own script averages the atoms' charges, and gives any maximum of the density on a bond between two like atoms of a non-metal or metalloid to those atoms.", "Electrons between the atoms, as in an electride, count as an atom's unless the density has a maximum there.", "The remaining notes are on the crystal's structure and ground state.", "r²SCAN can give a metal moments that are too large, or that the real one lacks, and can choose the wrong order."], "structure": {"cell": {"a": 4.967, "c": 7.033}, "sites": [["Mn", "1a", 0, 0, 0], ["Ni", "1b", 0, 0, 0.5], ["Ni", "1d", 0.5, 0.5, 0.5], ["Ni", "2e", 0, 0.5, 0.5], ["Ni", "2f", 0, 0.5, 0], ["Ni", "8r", 0.2506, 0.2506, 0.2555], ["Ge", "1c", 0.5, 0.5, 0]], "relaxed_in": "r²SCAN", "starting_structure": "a calculated one from the Alexandria database"}, "values": {"mean_charges_e": {"Mn": 0.68, "Ni": -0.06, "Ge": 0.17}, "charges_of_unlike_sites_e": {"Ni1": 0.03, "Ni2": 0.01, "Ni3": -0.01, "Ni4": -0.14, "Ni5": -0.07}, "mean_basin_volumes_Å3": {"Mn": 10.0, "Ni": 10.8, "Ge": 12.5}}, "ground_state": {"method": "r²SCAN", "program": "our DFT code", "energy_above_hull_meV_per_atom": 31, "magnetic_order": "ferromagnetic"}, "run_times": {"this_property": ["Our DFT code, r²SCAN single point with Bader charges (16 atoms, 1,210 k-points, spin-polarised): 99 s on 16 vCPUs (AMD EPYC)."]}}